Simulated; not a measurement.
{"formula": "Hf3ZrO8", "space_group": "P-1", "property": "point defect", "of": {"defect": "interstitial H"}, "method": {"name": "r²SCAN supercell at one k-point, searched from several starting structures in PBEsol, corrected for its size, and set against HSE06's band edges", "program": "VASP 6.6.1, with our DFT code for the band edges and the permittivity, and pydefect 0.10.1 for the correction", "known_error": "Hydrogen's levels were 0.07 eV from measured ones on average in eight semiconductors, though in wide gaps it came out deep where a shallow state is also seen; formation energies were 0.5 eV off for Schottky and Frenkel pairs, nearly all in halides, and a like calculation of neutral oxygen vacancies was 0.8 eV off."}, "notes": ["Charges from +1 to −1 were calculated, in a supercell of 96 atoms whose images lie 10.6 Å apart. There, at one mean-value k-point, away from Γ, VASP relaxed eleven defect structures with PBEsol, and then, with r²SCAN, the best at each charge that the defect held. A relaxation stops, often at its first step in the second functional, once it is predicted to gain under 4 meV more in the first or 8 meV in the second, and that gain is counted. One that runs out of steps may have up to 50 meV left. The size correction (after Kumagai and Oba) uses a static permittivity of 15 to 21 by axis.", "Only its likeliest places were calculated, so a lower one may have been missed. Only the nearest neighbours are listed, so longer bonds may be left out. HSE06 often makes so wide a gap too narrow, by a few tenths of an eV or, in the widest, by over 2 eV, so levels may lie further from one edge or both than is given, and one just inside the true gap may be missed. The edges' error also passes into the formation energies of charged states, and of those with a shallow or localised carrier.", "The remaining notes are on the crystal's structure and ground state.", "The gap in r²SCAN is typically 20 to 30% too narrow, by our tests."], "caution": "Some of these results are doubtful; see the notes after them.", "structure": {"cell": {"a": 5.124, "b": 5.304, "c": 10.385, "alpha": 89.94, "beta": 89.92, "gamma": 80.54}, "sites": [["Hf", "2i", 0.2232, 0.2082, 0.4791], ["Hf", "2i", 0.2236, 0.2084, 0.9794], ["Hf", "2i", 0.2244, 0.7089, 0.7712], ["Zr", "2i", 0.224, 0.7088, 0.2711], ["O", "2i", 0.0497, 0.9791, 0.1281], ["O", "2i", 0.0504, 0.4769, 0.1206], ["O", "2i", 0.0526, 0.9777, 0.6284], ["O", "2i", 0.0536, 0.4797, 0.6207], ["O", "2i", 0.4289, 0.3458, 0.8335], ["O", "2i", 0.4303, 0.342, 0.3333], ["O", "2i", 0.4306, 0.844, 0.4175], ["O", "2i", 0.4314, 0.8451, 0.9164]], "relaxed_in": "r²SCAN", "starting_structure": "an ordered model of a disordered alloy, made by putting other elements into a structure from the Materials Project or the Crystallography Open Database and relaxing it with the learned potential PET-OMat"}, "values": {"host_band_gap_eV": 5.51, "stable_charges": [1, -1], "transition_levels": [{"charges": "+1/-1", "above_valence_band_eV": 3.85, "below_conduction_band_eV": 1.66}], "formation_energy_with_fermi_level_at_valence_band_top_eV": {"+1": -1.76, "-1": 5.94}, "formation_energy_with_fermi_level_in_mid_gap_eV": 1.0, "growth_for_these_energies": {"favours_the_defect": "most", "chemical_potentials_from_elements_at_0_K_eV": {"H": -0.71}, "in_equilibrium_with": ["H₂ gas at 1000 K and 1 bar"]}}, "ground_state": {"method": "r²SCAN", "program": "our DFT code", "energy_above_hull_meV_per_atom": 0, "magnetic_order": "none"}, "notes_on_the_results": {"notes": ["Aligned by the mean electrostatic potential, HSE06's valence-band top lies 0.69 eV below r²SCAN's, and its conduction-band bottom 0.42 eV above r²SCAN's, whose gap is 4.40 eV with the supercell's settings. These values leave out spin–orbit coupling, which hardly changes the ground state's gap. Unless it is said below, a deep level stays put while those edges move, so its depth changes by that edge's shift.", "The level (+1/−1) takes more than one electron at once (negative U), and there the charge 0 lies 0.93 eV higher with its electron self-trapped (and its self-interaction taken out).", "At a charge of +1, it has 1 O at 0.99 Å. At a charge of −1, it has 1 Zr at 1.99 Å, 1 Hf at 2.02 Å and 4 O at 2.14 to 2.26 Å.", "These further numbers aren't settled. The distortion that traps the electron costs 0.81 eV, so that its light would peak at 3.97 eV.", "With the Fermi level at the valence-band top, the formation energy is 3.02 eV at a charge of 0. By these runs that charge is never stable.", "H₂ is taken as no richer than at 1000 K and 1 bar, and all else is at 0 K. Steam and hydrogen's other gaseous compounds are counted only as solids at 0 K, so in a crystal that hydrogen reduces easily the true formation energy is higher. With the Fermi level less than 1.76 eV above the valence-band top its energy is below zero, so it would form until it had pushed the Fermi level back."]}, "run_times": {"this_property": ["Our DFT code, r²SCAN single point (24 atoms, 40 k-points): 18 s on 4 vCPUs (AMD EPYC).", "Our DFT code, HSE06 single point with band energies (24 atoms, 18 k-points, bands at 2 k-points): 1.8 min on 16 vCPUs (AMD EPYC).", "Our DFT code, r²SCAN single point with band energies (24 atoms, 72 k-points, bands at 4 k-points): 12 s on 16 vCPUs (AMD EPYC).", "Our DFT code, r²SCAN DFPT Γ-point phonons, permittivity and Born charges with their ground state (24 atoms, 40 k-points, further k-points of its own for the field's response): 94 s on 16 vCPUs (AMD EPYC).", "pydefect, finite-size charge corrections, 19 runs: 2 to 5 s each on 4 vCPUs (AMD EPYC), summing to 57 s.", "Its runs, timed or not, include those on the perfect crystal, and any on an element, but not those behind its hull of competing phases."]}}